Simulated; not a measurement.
{"formula": "Ag2ScO4", "space_group": "C2/c", "property": "refractive index and optical absorption", "method": {"name": "r²SCAN by independent particles, moved to HSE06's gap, without excitons, local fields, phonons or spin–orbit coupling", "program": "dft", "known_error": "We have no test on magnets, and in our tests on 54 other crystals with direct gaps over 1.2 eV, it missed the refractive index measured below the gap by 3% on average."}, "notes": ["The onsets share the error of HSE06's gap. We have no test on such magnets, and in our tests on 44 magnetic insulators of 3d metals HSE06 missed the measured gap by 0.7 eV on average.", "The remaining notes are on the crystal's structure and ground state.", "r²SCAN can choose the wrong magnetic order, or give one to a crystal that really has none."], "caution": "Some of these results are doubtful; see the notes after them.", "values": {"refractive_index_at_long_wavelengths": 3.12, "electronic_permittivity": 9.72, "refractive_index_at_589_nm": 2.22, "refractive_index_at_589_nm_by_polarisation": {"at 64° from c": 1.16, "along b": 2.41, "at 21° from a": 3.12}, "birefringence_at_long_wavelengths": 0.261, "birefringence_at_589_nm": 1.965, "abbe_number": null, "onset_of_direct_absorption_at_1_per_μm_eV": 1.56, "onset_above_band_gap_eV": 0.1, "onset_of_direct_absorption_at_10_per_μm_eV": 1.65, "direct_absorption_at_589_nm_per_μm": 40, "efficiency_of_an_ideal_solar_cell_0.5_μm_thick_by_direct_absorption_percent": 26.2}, "structure": {"cell": {"a": 7.904, "b": 9.799, "c": 5.687, "beta": 132.78}, "sites": [["Ag", "4a", 0, 0, 0], ["Ag", "4c", 0.25, 0.25, 0], ["Sc", "4e", 0, 0.3729, 0.25], ["O", "8f", 0.1694, 0.4296, 0.079], ["O", "8f", 0.1783, 0.1846, 0.2573]], "relaxed_in": "r²SCAN", "starting_structure": "a guess, made by putting other elements into another crystal's structure, and relaxing or resizing it with learned potentials"}, "ground_state": {"method": "r²SCAN", "program": "dft", "energy_above_hull_meV_per_atom": 98, "magnetic_order": "antiferromagnetic"}, "notes_on_the_results": {"notes": ["Every transition is moved up by 1.12 eV, which makes the least direct gap 1.54 eV, as in HSE06. The band gap in HSE06 is 1.46 eV, and without phonons nothing is absorbed between the two.", "The transition across r²SCAN's least direct gap is forbidden or nearly so: its Kane energy 2|p|²/m is under 0.01 eV. No transition at that point up to 3.0 eV higher has a mean Kane energy of 1 eV.", "The polarisations' onsets lie close together: their spread, from where one reaches 1 per μm to where all do, is 0.07 eV.", "Up to 9 eV, the mean ε₂, smoothed by 0.1 eV, has peaks of 16 at 1.8 eV, 15 at 3.6 eV and 6.8 at 7.9 eV.", "Light of 589 nm lies above the direct gap, so the index there is the real part of a complex one, which we haven't tested and which can change fast with the wavelength. The mean index doesn't rise from 656 nm to 486, where it is 3.46 and 2.48, so it has no Abbe number.", "The mean indices, the absorption, its onsets and the efficiency are from n and k averaged over the three principal polarisations, whose permittivities are the eigenvalues of the complex tensor. The electronic permittivity is the mean of those eigenvalues in the static limit, and so needn't be the mean index squared. At 589 nm the three polarisations have indices of 1.17, 2.41 and 3.09, and coefficients 4πk/λ of 61, 35 and 23 per μm. The principal polarisations aren't all linear here, so their indices differ from those of linear ones, which give the birefringence. Where the polarisations differ much, a real film or powder can be far from their mean, depending on its grains' size and orientation. For the first polarisation, ε₁ is negative, and a flat face would reflect 64% of the light, so the coefficient says how fast light dies away inside the crystal, and not how much of a beam is absorbed. Strong transitions at lower photon energies push at least one polarisation's ε₁ near or below zero there. Local fields and those transitions' lifetimes would move and weaken that resonance, so the values at this wavelength are only rough.", "Sunlight (AM1.5G) offers 30.4 mA/cm² above the band gap of 1.46 eV, of which a film 500 nm thick on a mirror, with no reflection at its front, absorbs 24.6 by direct transitions. With only the radiative loss of a perfect absorber with that gap, a film's efficiency would be 26.2%. That is as uncertain as the absorption near the edge.", "The shift exceeds the gap that it corrects, so the strength of the absorption near the edge is uncertain. Where that absorption is strong, the index is uncertain too, even at long wavelengths. In a magnet one shift for all transitions is crude, and those within an ion's own shell, which colour many such crystals, are missing.", "The remaining notes are on the crystal's structure and ground state.", "Without a U, the gap in r²SCAN of a compound with moments on an open d shell can be several times too narrow."]}, "run_times": {"this_property": ["HSE06 single point with band energies (28 atoms, 24 k-points, bands at 8 k-points, spin-polarised): 1.9 min on 16 vCPUs (AMD EPYC).", "r²SCAN single point with independent-particle optics (28 atoms, 288 k-points, 72-point k-mesh for the optics, 241 bands, k·p interpolation between the k-points, spin-polarised): 2.3 min on 16 vCPUs (AMD EPYC).", "r²SCAN single point with independent-particle optics (28 atoms, 288 k-points, 1 k-point for the optics, 52 empty bands, spin-polarised): 2.4 min on 16 vCPUs (AMD EPYC).", "Together these used 1.8 vCPU-hours."]}}